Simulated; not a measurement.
{"formula": "Ni2Au2Zn3", "space_group": "C2/m", "property": "Mössbauer parameters", "of": {"nucleus": "197Au"}, "method": {"name": "r²SCAN", "program": "dft", "known_error": "Those of linear gold(I) were 11 to 38% too small, and those of square-planar gold(III) up to 1.9 mm/s off, most of all where the measured one is near zero."}, "notes": ["Spin–orbit coupling is left out, which can move the gradients at and beside Au. In our tests it moved some heavy elements' by next to nothing, and Bi's in Bi₂Se₃ by over half.", "The line was fitted to shifts from −1.47 to +2.45 mm/s, so one outside that range may be further off."], "structure": {"cell": {"a": 8.222, "b": 3.832, "c": 6.195, "beta": 99.85}, "sites": [["Ni", "4i", 0.1303, 0, 0.4177], ["Au", "4i", 0.2872, 0, 0.8374], ["Zn", "2a", 0, 0, 0], ["Zn", "4i", 0.421, 0, 0.3138]], "relaxed_in": "r²SCAN", "starting_structure": "a calculated one from the Alexandria database"}, "values": {"sites": {"Au": {"isomer_shift_mm_per_s": null, "quadrupole_splitting_mm_per_s": 0.92, "Vzz_1e21_V_per_m2": 8.7, "asymmetry": 0.01, "Vzz_axis": "at 48° to its shortest bond (to Zn)"}}}, "ground_state": {"method": "r²SCAN", "program": "dft", "energy_above_hull_meV_per_atom": 68, "magnetic_order": "none"}, "notes_on_the_results": {"notes": ["The parameters are for atoms at rest. Velocities are for the γ ray of 77.3 keV. The splitting has the sign of eQVzz, for the ground level's tabulated quadrupole moment Q of +547 mb (Stone, IAEA, INDC(NDS)-0833, 2021).", "At Au the isomer shift comes out as +2.48 mm/s.", "By Löwdin's projections in the DFT code, Au's d orbitals hold 9.76 electrons, and dxy + dx²−y² − (dxz + dyz)/2 − dz² is −0.01, with z along the axis of Vzz. These counts move charge from anions to cations, so they compare only between sites with like neighbours, and to about 0.03 electron. A positive imbalance makes Vzz more positive, but uneven p orbitals, which aren't counted, often outweigh it.", "The isomer shift is against a source in Pt, from the density at the nucleus by a straight line that is fitted to the measured shifts of 12 sites. It misses those by nearly a fifth of their range, so the shift isn't given as a value."]}, "run_times": {"this_property": ["r²SCAN single point with electric field gradients (7 atoms, 4,224 k-points): 77 s on 16 vCPUs (Intel Xeon).", "r²SCAN single point with electric field gradients on a coarser k-mesh as a check (7 atoms, 1,920 k-points): 86 s on 4 vCPUs (Intel Xeon).", "r²SCAN single point (7 atoms, 960 k-points): 13 s on 16 vCPUs (AMD EPYC).", "Together these used 30 vCPU-minutes."]}}